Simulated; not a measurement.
{"formula": "LaAg4Ga", "space_group": "F-43m", "property": "orbital make-up of the electronic states", "method": {"name": "r²SCAN, with Löwdin's projections of the states", "program": "our DFT code", "known_error": "In our tests on 61 crystals, our DFT code and VASP agreed within 0.05 eV on a centre and 1 point on a share nine times in ten, but another choice of orbitals often changes a share by 10 to 60% of itself, and typically moves a centre by 0.1 eV, or by 0.3 for an early metal's d and 0.7 for a metal's p."}, "notes": ["Our DFT code projects the states on free atoms' orbitals, made orthogonal by Löwdin's method, and our own script averages over energy, so counts and shares are approximate.", "A shell's centre is the mean energy of the middle 80% of its filled states, over all its element's atoms, and its marks are the means around their 10% and 90% points. Its count includes its share of the bonds, so a formally empty shell has one too.", "Energies are from the valence-band top, and states are counted down to −12 eV, or −17 for La 5d, Ga 4s and Ga 4p. A shell may have gaps between its marks, so its centre is a mean and needn't be a level. Weight in a distant band can pull a mark far out, and the centre too.", "The shares of the highest filled and the lowest empty state are means over any states that are degenerate with them. Those within 0.3 eV can differ, since a flatter band nearby can outweigh that state.", "The rest of the states lies in shells that aren't named, such as most elements' outer s, or in no orbital, as between the atoms. Most metals' empty p shells aren't projected on, so their neighbours' counts and shares take in part of that weight.", "The d shell of La is wide enough to take in part of the neighbours' states, so its weight in the filled states can be too high.", "The f shell of La is empty in the free atom, so its count is mixed in from other states, and its weight in the filled states depends much on the projection.", "r²SCAN puts the empty f levels of La too low, so their share of the lowest empty states can be too high.", "The remaining notes are on the crystal's structure and ground state.", "In an intermetallic compound, boride, carbide or silicide of a transition metal, the gap in r²SCAN can be too wide as well as too narrow."], "structure": {"cell": {"a": 7.897}, "sites": [["La", "4a", 0, 0, 0], ["Ag", "16e", 0.6244, 0.6244, 0.6244], ["Ga", "4c", 0.25, 0.25, 0.25]], "relaxed_in": "r²SCAN", "starting_structure": "a calculated one from the Alexandria database"}, "values": {"filled_shells": {"La 5d": {"electrons_per_atom": 2.2, "centre_eV": -2.74, "lower_mark_eV": -6.2, "upper_mark_eV": -0.4}, "La 4f": {"electrons_per_atom": 0.2, "centre_eV": -1.79, "lower_mark_eV": -5.4, "upper_mark_eV": -0.2}, "Ag 4d": {"electrons_per_atom": 9.8, "centre_eV": -4.99, "lower_mark_eV": -6.2, "upper_mark_eV": -3.8}, "Ga 4s": {"electrons_per_atom": 1.4, "centre_eV": -5.69, "lower_mark_eV": -7.2, "upper_mark_eV": -2.6}, "Ga 4p": {"electrons_per_atom": 2.5, "centre_eV": -1.81, "lower_mark_eV": -5.2, "upper_mark_eV": -0.3}}, "shares_within_0.3_eV_of_the_valence_band_top_percent": {"Ga 4p": 41, "La 5d": 24, "Ag 4d": 7, "La 4f": 5, "Ga 4s": 1, "the rest": 21}, "shares_within_0.3_eV_of_the_conduction_band_bottom_percent": {"La 5d": 41, "Ga 4s": 14, "Ga 4p": 6, "Ag 4d": 5, "La 4f": 4, "the rest": 29}, "shares_of_the_highest_filled_state_percent": {"Ga 4p": 51, "La 5d": 33, "Ag 4d": 7, "La 4f": 4, "the rest": 6}, "shares_of_the_lowest_empty_state_percent": {"La 5d": 32, "Ga 4s": 17, "Ag 4d": 8, "Ga 4p": 4, "La 4f": 2, "the rest": 37}}, "ground_state": {"method": "r²SCAN", "program": "our DFT code", "energy_above_hull_meV_per_atom": 105, "magnetic_order": "none"}, "run_times": {"this_property": ["Our DFT code, r²SCAN single point with density of states (6 atoms, 7×7×7 k-mesh, 12×12×12 k-mesh for the density of states): 21 s on 4 vCPUs (AMD EPYC)."]}}